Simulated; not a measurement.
{"formula": "BN", "crystal": "cubic BN", "space_group": "F-43m", "property": "how much a point defect lowers the lattice thermal conductivity", "of": {"defect": "Zn between the atoms", "charge": 0, "unpaired_electrons": 0, "masses_amu": {"Zn": 65.4}, "1e20_per_cm3_as_percent_of_the_atoms": 0.059}, "series": ["Defects between the atoms in cubic BN, at a charge of 0, as scatterers of heat", "Zn between the atoms in cubic BN, at each charge, as a scatterer of heat", "Zn between the atoms in different crystals, at a charge of 0, as a scatterer of heat"], "method": {"programs": "VASP 6.6.1 for the forces, phono3py 4.13 for three-phonon scattering and the Boltzmann equation, FourPhonon 1.3 for four-phonon scattering, and our own scripts for the sum over the three lowest branches, isotope scattering (by Tamura's formula), relaxations, force constants and T-matrix", "steps": ["The defect's spin and starting structure were taken from a separate search of ours in VASP, among several structures. By that search's energies in r²SCAN, set against HSE06's band edges, this is its stable charge for Fermi levels from 2.71 to 5.15 eV above the valence-band top, in a gap of 5.79 eV.", "It was relaxed in r²SCAN in supercells of 64 and 216 sites, and from r²SCAN's structure in HSE06 and in PBEsol in 64, each at that method's own lattice constants. Since one k-point can distort a defect in the small supercell, r²SCAN relaxed it there with 4 symmetric ones, and the force that one alone then leaves was taken out of the other two methods' relaxations. Its distances and stretching constants are given for the large supercell in r²SCAN, and for the small one in the other two.", "In each of those, force constants were calculated for the guest and its first neighbours, and for any far-moved or spin-bearing atoms and their neighbours, by moves of ±0.02 Å, with symmetry used for equivalent atoms. In r²SCAN's small supercell that was done for the nearest 21 atoms, out to about the second neighbours, and every method takes the outer ones' part from there. HSE06 and PBEsol take the change from the small supercell to the large one from r²SCAN. Further out, to about 7 Å, the change in the force constants comes from the defect's strain and the pure crystal's third-order constants.", "Each phonon's rate of scattering is the T-matrix's, which holds to all orders for one defect in an endless crystal (after Mingo and others, 2010). It's averaged over the defect's orientations, multiplied by the concentration, and added to the phonon's other rates. A rate that is given for a frequency is a weighted mean over the phonons within about 12% of it, each scaled to it as the fourth power (or within about 20% and as the square, for the pure crystal's). So near a sharp resonance it can be far from the rate at that very frequency. Mass and bonds interfere, so their separate parts don't add up to the whole. A resonance here is a frequency at which one scattering channel's phase shift rises through an odd multiple of π/2, where that channel scatters as strongly as it can. It may be sharp or very broad, and is counted only if the shift goes on by at least 0.1π before it falls back. The shifts are found with the crystal's spectrum smoothed over about 0.2% of its highest frequency, so a resonance that needs a sharper feature of that spectrum, such as a flat band's edge, isn't counted. In 200 tests on coarser grids of frequencies and wavevectors, 96% gave the same result within 3%. In the others the lowest resonance moved by up to 60%, or was found on only one grid.", "The pure crystal was relaxed in each method, at 0 K and with no thermal expansion. HSE06's was relaxed in r²SCAN with the hybrid's change in the forces and stress added, as found in a supercell of 64 atoms.", "Its harmonic force constants come from moving each atom by ±0.02 Å, in r²SCAN in a supercell of 216 atoms. HSE06's and PBEsol's are those, plus the method's own difference from r²SCAN in 64 atoms. Each supercell has one k-point, away from Γ, and a cutoff of 420 eV. The dipoles' long-range part has VASP's Born charges in PBEsol, and the electronic permittivity in r²SCAN from our DFT code. It's multiplied by 0.97 in HSE06 and 0.83 in PBEsol, as fitted to their distant force constants.", "Its third- and fourth-order constants were fitted to the forces in small, randomly shaken supercells, in r²SCAN and in PBEsol. HSE06 has no fit of its own. It takes r²SCAN's, with the third order multiplied by 1.06, the ratio of the two methods' cubic forces in one shaken supercell.", "The conductivity is the lattice's alone, with three-phonon, four-phonon and natural isotope scattering, and is a mean over directions unless one is named. Relaxation times were summed over a mesh of 29,791 wavevectors, except in the three lowest branches, which our own script summed over 6,000 distinct ones that crowd towards Γ. There the three- and four-phonon rates are interpolated, with the three-phonon ones near Γ calculated on meshes two and four times as fine. For longer waves than were calculated, both are taken to fall as the square of the frequency. What the full solution of the Boltzmann equation adds to the relaxation times' result was taken from a mesh of 9,261 wavevectors, and the tunnelling between branches was added."], "known_error": "This method missed our pass mark against measurements at 300 K. For 11 impurities that give few free carriers, r²SCAN's added thermal resistivity is typically off by a factor of 1.6, either way, where the mark was 1.5. The worst three are off by 2.5 to 3, and the conductivity itself typically by 22%. Of 21 pairs of their samples that differ clearly, 15 are in the right order. A twelfth impurity gave no result. No interstitial is in that check. The change in the force constants is cut off beyond the nearest atoms, in every method alike. Against r²SCAN's own forces for a frozen sound wave, on ten dopants, that put the bonds' part of the scattering off by about 10% in the middle of the acoustic band, and by a typical factor of 1.5 (2.7 at worst) at the lowest frequencies tested, either way. Against published calculations of 12 defects, r²SCAN's added resistivity is within 40% for nine. For three shallow dopants it's about two to four times smaller than theirs, which we haven't explained."}, "results": {"r²SCAN": {"mean_conductivity_at_300_K_W_per_m_K": {"pure": 788, "1e17 per cm³": 781, "1e18 per cm³": 731, "1e19 per cm³": 521, "1e20 per cm³": 206, "1e21 per cm³": 56.5}, "defects_per_cm3_that_lower_it_by": {"a tenth": 1.5e+18, "half": 2.4e+19}, "with_1e20_defects_per_cm3": {"fall_at_300_K_percent": 74, "added_thermal_resistivity_at_300_K_m_K_per_kW": 3.6, "conductivity_at_300_K_with_part_of_the_scattering_W_per_m_K": {"the change of the bonds alone, as if the guest had no mass": 236}, "other_conductivities_W_per_m_K": {"at 200 K": {"pure": 1530, "with_defects": 288}, "at 400 K": {"pure": 588, "with_defects": 191}, "at 600 K": {"pure": 414, "with_defects": 175}, "with boundaries that limit free paths to 20 nm, at 300 K": {"pure": 67.5, "with_defects": 46.6}, "with boundaries that limit free paths to 100 nm, at 300 K": {"pure": 216, "with_defects": 91.8}, "with boundaries that limit free paths to 1000 nm, at 300 K": {"pure": 535, "with_defects": 135}}, "below_which_half_of_the_heat_is_carried_by_relaxation_times_at_300_K": {"frequency_THz": {"pure": 11}, "free_path_nm": {"pure": 270}}, "mean_scattering_rates_of_phonons_at_300_K_per_ns": {"3 THz": {"by_the_defects": 3.1, "by_their_bonds_alone": 1.9, "in_the_pure_crystal": 5.4}, "4 THz": {"by_the_defects": 15, "by_their_bonds_alone": 7.8, "in_the_pure_crystal": 9.0}, "6 THz": {"by_the_defects": 520, "by_their_bonds_alone": 100, "in_the_pure_crystal": 19}, "8 THz": {"by_the_defects": 590, "by_their_bonds_alone": 440, "in_the_pure_crystal": 27}, "12 THz": {"by_the_defects": 210, "by_their_bonds_alone": 210, "in_the_pure_crystal": 39}, "16 THz": {"by_the_defects": 220, "by_their_bonds_alone": 220, "in_the_pure_crystal": 69}}}, "lowest_resonance": {"frequency_THz": 6.3}, "the_guest's_neighbours": [{"to": "2 N", "distance_Å": 1.83, "stretching_constant_eV_per_Å2": 17.6}, {"to": "1 N", "distance_Å": 1.84, "stretching_constant_eV_per_Å2": 16.8}, {"to": "1 N", "distance_Å": 1.85, "stretching_constant_eV_per_Å2": 15.8}], "principal_stiffnesses_against_moving_that_atom_alone_eV_per_Å2": {"Zn": [24.4, 28.8, 30.9]}}, "HSE06": {"mean_conductivity_at_300_K_W_per_m_K": {"pure": 879, "1e17 per cm³": 870, "1e18 per cm³": 807, "1e19 per cm³": 564, "1e20 per cm³": 221, "1e21 per cm³": 61.7}, "defects_per_cm3_that_lower_it_by": {"a tenth": 1.3e+18, "half": 2.2e+19}, "with_1e20_defects_per_cm3": {"fall_at_300_K_percent": 75, "added_thermal_resistivity_at_300_K_m_K_per_kW": 3.4, "conductivity_at_300_K_with_part_of_the_scattering_W_per_m_K": {"the change of the bonds alone, as if the guest had no mass": 253}, "other_conductivities_W_per_m_K": {"at 200 K": {"pure": 1720, "with_defects": 311}, "at 400 K": {"pure": 651, "with_defects": 204}, "at 600 K": {"pure": 460, "with_defects": 188}, "with boundaries that limit free paths to 20 nm, at 300 K": {"pure": 69.4, "with_defects": 48.0}, "with boundaries that limit free paths to 100 nm, at 300 K": {"pure": 226, "with_defects": 95.4}, "with boundaries that limit free paths to 1000 nm, at 300 K": {"pure": 579, "with_defects": 141}}, "below_which_half_of_the_heat_is_carried_by_relaxation_times_at_300_K": {"frequency_THz": {"pure": 11}, "free_path_nm": {"pure": 310}}, "mean_scattering_rates_of_phonons_at_300_K_per_ns": {"3 THz": {"by_the_defects": 3.1, "by_their_bonds_alone": 1.9, "in_the_pure_crystal": 4.7}, "4 THz": {"by_the_defects": 15, "by_their_bonds_alone": 7.9, "in_the_pure_crystal": 8.4}, "6 THz": {"by_the_defects": 520, "by_their_bonds_alone": 110, "in_the_pure_crystal": 16}, "8 THz": {"by_the_defects": 600, "by_their_bonds_alone": 450, "in_the_pure_crystal": 23}, "12 THz": {"by_the_defects": 220, "by_their_bonds_alone": 210, "in_the_pure_crystal": 35}, "16 THz": {"by_the_defects": 220, "by_their_bonds_alone": 230, "in_the_pure_crystal": 65}}}, "lowest_resonance": {"frequency_THz": 6.3}, "the_guest's_neighbours": [{"to": "2 N", "distance_Å": 1.81, "stretching_constant_eV_per_Å2": 19.1}, {"to": "2 N", "distance_Å": 1.83, "stretching_constant_eV_per_Å2": 18.0}], "principal_stiffnesses_against_moving_that_atom_alone_eV_per_Å2": {"Zn": [24.8, 29.3, 31.1]}}, "PBEsol": {"mean_conductivity_at_300_K_W_per_m_K": {"pure": 844, "1e17 per cm³": 835, "1e18 per cm³": 776, "1e19 per cm³": 543, "1e20 per cm³": 215, "1e21 per cm³": 60.0}, "defects_per_cm3_that_lower_it_by": {"a tenth": 1.3e+18, "half": 2.2e+19}, "with_1e20_defects_per_cm3": {"fall_at_300_K_percent": 75, "added_thermal_resistivity_at_300_K_m_K_per_kW": 3.5, "conductivity_at_300_K_with_part_of_the_scattering_W_per_m_K": {"the change of the bonds alone, as if the guest had no mass": 246}, "other_conductivities_W_per_m_K": {"at 200 K": {"pure": 1640, "with_defects": 300}, "at 400 K": {"pure": 626, "with_defects": 199}, "at 600 K": {"pure": 436, "with_defects": 181}, "with boundaries that limit free paths to 20 nm, at 300 K": {"pure": 69.5, "with_defects": 48.2}, "with boundaries that limit free paths to 100 nm, at 300 K": {"pure": 225, "with_defects": 95.4}, "with boundaries that limit free paths to 1000 nm, at 300 K": {"pure": 566, "with_defects": 139}}, "below_which_half_of_the_heat_is_carried_by_relaxation_times_at_300_K": {"frequency_THz": {"pure": 11}, "free_path_nm": {"pure": 290}}, "mean_scattering_rates_of_phonons_at_300_K_per_ns": {"3 THz": {"by_the_defects": 3.5, "by_their_bonds_alone": 2.2, "in_the_pure_crystal": 5.2}, "4 THz": {"by_the_defects": 18, "by_their_bonds_alone": 9.3, "in_the_pure_crystal": 9.2}, "6 THz": {"by_the_defects": 630, "by_their_bonds_alone": 140, "in_the_pure_crystal": 17}, "8 THz": {"by_the_defects": 550, "by_their_bonds_alone": 400, "in_the_pure_crystal": 23}, "12 THz": {"by_the_defects": 230, "by_their_bonds_alone": 200, "in_the_pure_crystal": 37}, "16 THz": {"by_the_defects": 210, "by_their_bonds_alone": 210, "in_the_pure_crystal": 69}}}, "lowest_resonance": {"frequency_THz": 6.1}, "the_guest's_neighbours": [{"to": "2 N", "distance_Å": 1.81, "stretching_constant_eV_per_Å2": 18.3}, {"to": "2 N", "distance_Å": 1.83, "stretching_constant_eV_per_Å2": 17.1}], "principal_stiffnesses_against_moving_that_atom_alone_eV_per_Å2": {"Zn": [23.2, 28.3, 30.2]}}}, "agreement": "At 300 K, 1e20 of these defects per cm³ lower the mean conductivity by 74% in r²SCAN, 75% in HSE06 and 75% in PBEsol. So the methods agree closely on the added resistivity, whose largest value is 1.06 times the smallest. The lowest resonance is at 6.3 THz in r²SCAN, 6.3 THz in HSE06 and 6.1 THz in PBEsol.", "structure": {"host": {"cell_in_Å": {"r²SCAN": {"a": 3.613}, "HSE06": {"a": 3.597}, "PBEsol": {"a": 3.607}}, "sites_in_r²SCAN": [["B", "4a", 0.0, 0.0, 0.0], ["N", "4c", 0.25, 0.25, 0.25]], "starting_structure": "a measured one from the Crystallography Open Database"}, "the_guest's_place_in_r²SCAN_as_fractions_of_the_cell": [0.003, 0.982, 0.981], "nearby_atoms_in_r²SCAN_in_Å_from_the_guest_with_x_along_a_and_y_in_the_plane_of_a_and_b": [["Zn", 0.0, 0.0, 0.0], ["N", -1.08, -0.98, 1.11], ["N", -1.08, 1.11, -0.98], ["N", 1.02, 1.08, 1.08], ["N", 1.27, -0.95, -0.95], ["B", -0.7, -1.7, -1.7], ["B", -0.05, 1.9, -1.76], ["B", -0.05, -1.76, 1.9], ["B", 1.82, 1.9, 0.1], ["B", 1.82, 0.1, 1.9], ["B", 1.93, -1.78, 0.09], ["B", 1.93, 0.09, -1.78], ["B", -1.96, -1.76, 0.18], ["B", -1.96, 0.18, -1.76], ["B", -1.85, 1.9, 0.04], ["B", -1.85, 0.04, 1.9], ["B", 0.02, 1.89, 1.89], ["B", 0.72, -1.86, -1.86]]}, "notes": {"on all the methods": ["These values are for this defect alone, spread at random, with no clusters or precipitates. The higher concentrations may be far more than the crystal can dissolve.", "Spin–orbit coupling is left out.", "In r²SCAN, the added resistivity at 1e20 per cm³ changes by 2.2% without the finest mesh of wavevectors, by relaxation times, and by 0.53% if the second neighbours' own force constants come from the strain alone.", "In the small supercell, one k-point leaves a force of up to 0.18 eV/Å in r²SCAN on the structure that was relaxed with several. So the defect feels its periodic images strongly there, and the other methods' differences from r²SCAN are less sure.", "The pure crystal's own force constants and scattering rates were calculated once beforehand, in 86 core-hours, which the runs below leave out."]}, "run_times": ["r²SCAN relaxation in VASP (65 atoms): 472 s on 32 vCPUs (Intel Xeon).", "r²SCAN relaxation in VASP, 3 runs (65 to 217 atoms): 90 to 1,918 s each on 16 vCPUs (AMD EPYC, Intel Xeon).", "r²SCAN force constants in VASP, 6 runs (65 to 217 atoms): 1,126 to 2,017 s each on 16 vCPUs (Intel Xeon).", "the change in the force constants, and the supercell's stability, 8 runs: 2 s each on 4 vCPUs (AMD EPYC, Intel Xeon).", "the change in the force constants, matched between the supercells, 3 runs: 1 to 2 s each on 4 vCPUs (Intel Xeon).", "the T-matrix, and the Boltzmann equation in phono3py, 3 runs: 234 to 434 s each on 16 vCPUs (AMD EPYC, Intel Xeon).", "the scattering's phase shifts, for any resonances, 3 runs: 90 to 99 s each on 16 vCPUs (AMD EPYC).", "HSE06 relaxation in VASP (65 atoms): 246 s on 16 vCPUs (AMD EPYC).", "HSE06 force constants in VASP (65 atoms): 1,547 s on 16 vCPUs (Intel Xeon).", "PBEsol relaxation in VASP (65 atoms): 48 s on 16 vCPUs (AMD EPYC).", "PBEsol force constants in VASP (65 atoms): 456 s on 16 vCPUs (AMD EPYC)."]}